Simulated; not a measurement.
{"fragment": "Al(CH3)", "formula": "AlCH3", "covered_by": "C*, 13 in the cell, or 9.3 a nm²", "face": "Al₃Ta(110)", "about": "Part of a network of reactions for the thermal atomic layer deposition of Al3Ta on itself. The slab was cut from the crystal at rev-vdW-DF2's lattice (a = 3.846, c = 8.550 Å), and is 8.1 Å thick, with its lowest 57% of atoms held and Al outermost. In rev-vdW-DF2 it had the lowest surface energy of 23 endings of 9 low-index faces that aren't polar, each in its smallest cell, at chemical potentials midway between those of the film's equilibria with its two neighbouring solids. In rev-vdW-DF2's tests of this slab with Cl, CO and an adatom, a finer k-mesh than the energies' moved an energy of adsorption by up to 0.01 eV (0.7%), a wider cell (where the site was the same) by 0.01 eV (0.6%), and more held layers by 0.04 eV (2.3%), where the percentages are of those energies' mean size.", "method": "Plane-wave PAW DFT in our DFT code. rev-vdW-DF2 made the structures and vibrations, from starts that learned potentials proposed, and r²SCAN+rVV10, optB88-vdW and RPBE are single points on those structures. optB88-vdW is close kin to rev-vdW-DF2, so their agreement shows little. RPBE has no dispersion, so it binds large fragments too weakly, to the slab and to each other. A star marks what is adsorbed. Energies are electronic, with no zero-point energy unless they say so. PET-MAD ran with D3 dispersion. The slab is Al66Ta18, with its lowest 48 atoms held, in a cell of 1.40 nm² by 25 Å, with a dipole correction. Its k-mesh is 2×2 shifted for structures and 3×3 for energies, which are extrapolated from a Gaussian smearing of 0.2 eV. Each energy had a search for lower electronic states. rev-vdW-DF2's also tested for a magnet, and the other methods have spin only where it found one. In a bond or a structure the slab's atoms are marked (s) and the layer's (l), and z is from the slab's highest atom under the layer alone. Atoms count as bonded within 1.22 times the sum of their covalent radii plus 0.1 Å, and hollows of different stacking aren't told apart. Wavenumbers are with the slab held still, so by the reduced mass the stretch of a bond to one of its atoms is too low, by up to about half where that atom is much the lighter. The layer is held still too, so the stretch of a heavy atom's bond to one of its light atoms can be several times too low. The layer's copies are spectators, and whatever the equation names is added to them. Every structure has that same count, which stay whole on the slab but are arranged anew, and its energy is taken against the layer alone, as its own search arranged it, which needn't be the lowest way. What is added can squeeze the spectators into the rest of a small cell, which can cost more than on a wide face at this coverage. Only a metal atom that is added, bare or in a complex, may bond to spectators, and not if one of its ligands is their like. Any other bond to one counts as another species, and so as another step. Whether such a layer would form, or last at a process's temperature, isn't tested here.", "the_layer_alone_in_rev-vdW-DF2": {"copies_by_their_bonds": {"C to 4 Al and 1 Ta": 7, "C to 3 Al and 1 Ta": 4, "C to 5 Al and 2 Ta": 1, "C to 4 Al and 2 Ta": 1}, "copies_under_a_slab_atom": 6, "it_rebuilds_the_face": "It moves atoms of the slab by up to about 1.7 Å."}, "known_errors": ["Against 9 binding energies of H, O and small molecules on Ru, Rh and Ir, derived from measurements, the mean absolute error was 0.33 eV (29% of the mean size) in rev-vdW-DF2, 0.49 (43%) in r²SCAN+rVV10, 0.33 (29%) in optB88-vdW and 0.29 (25%) in RPBE. In rev-vdW-DF2, all of them were too strong. RPBE's error is mostly that of NH₃ and two alkanes, which it binds too weakly or not at all. In rev-vdW-DF2, 7 differences between them of over 0.2 eV (0.61 on average) were 25% off, and 100% had the right sign. So rev-vdW-DF2 missed our pass mark (0.2 eV and 25%, with differences under 50% off and 85% right in sign). Trends between faces are barely tested. No measured case had a halogen, a precursor or a large ligand, or was on Mo or a compound.", "In all 26 whole reactions that were checked against tabulated enthalpies (of metal halides, carbonyls and RuO₄), all four methods put the way from the gaseous precursor to the film too far uphill, by a mean 1.6 to 1.9 eV a molecule (47% to 57% of the mean size). Their spread doesn't show this error, and how it's shared among the steps is unknown.", "That check is of clean faces. Among spectators only two values were checked, water's binding among O on Ru and CO's barrier to burning among O on Rh (with 0.44 of a layer, against the measured 0.5), and the mean absolute error was 0.18 eV (20% of the mean size) in rev-vdW-DF2, 0.33 (37%) in r²SCAN+rVV10, 0.18 (21%) in optB88-vdW and 0.27 (30%) in RPBE. These are too few for a pass.", "A lower arrangement may exist. A fragment that is no step's reactant has seldom had such a start.", "Of 161 random states and tops on covered faces, a search twice as long from another seed found one lower by over 0.1 eV for 29 (18%), by 1.12 eV at most, and only a higher one for 25. It found one for 1 of the 2 that had none.", "In 14 random cases with no spin in the narrower cells, VASP's r²SCAN+rVV10 gave the saddles' heights over their two ends within 0.008 eV of this program's on average (1.0% of their mean size), and 0.04 eV at worst."], "search": "The learned potential PET-MAD relaxed 124 starts, and then 64 changes to the lowest. Some were set aside, as two spectators came within bonding distance (70 starts); one of the slab's atoms left its site (9 starts); it broke up (3 starts); it bonded to a spectator (1 start). Another learned potential relaxed the lowest again. DFT relaxed 5 of the proposed structures.", "reaction": "Al(solid) + CH4(g) → Al(CH3)* + 0.5 H2(g)", "its_energy_eV": {"covered": {"rev-vdW-DF2": -0.16, "r²SCAN+rVV10": -0.18, "optB88-vdW": -0.2, "RPBE": 0.08, "range": "0.28 eV, 181% of their mean size (0.04 eV without RPBE)", "signs": "differ, but only by RPBE's"}, "clean": {"rev-vdW-DF2": 0.64, "r²SCAN+rVV10": 0.68, "optB88-vdW": 0.58, "RPBE": 0.87}}, "rise_from_the_clean_face_eV": {"rev-vdW-DF2": -0.81, "r²SCAN+rVV10": -0.86, "optB88-vdW": -0.79, "RPBE": -0.8, "range": "0.07 eV, 9% of their mean size (0.07 eV without RPBE)", "signs": "agree"}, "in_rev-vdW-DF2": {"bonded": "Al to 5 Al; Al to a spectator's C (×2)", "bonded_on_the_clean_face": "Al to 4 Al and 1 Ta", "bonds_to_the_slab_Å": {"Al1–Al(s)": [2.94, 2.96, 2.97, 3.0, 3.04]}, "own_bonds_Å": {"Al1–C2": 1.97, "C2–H3": 1.1, "C2–H4": 1.1, "C2–H5": 1.1}, "bader_charge_e": "not given, as its basins were doubtful", "work_function_eV": {"the_layer_alone": 4.01, "with_it": 4.17}, "wavenumbers_cm-1": "80 90 119 174 209 283 612 626 654 1172 1396 1397 2923 2990 3009", "to_the_nearest_spectators_Å": ["Al1–C(l) 2.08", "Al1–C(l) 2.12", "Al1–C(l) 3.14"], "structure_Å": "Al1 0.00 0.00 0.35; C2 0.25 0.43 2.25; H3 0.32 1.52 2.39; H4 -0.60 0.07 2.85; H5 1.17 -0.01 2.68; Al(s) 0.87 -0.30 -2.51; Al(s) 0.14 -2.91 -0.19; Al(s) 2.63 -1.43 -0.16; Al(s) -2.20 -1.60 -0.75; Al(s) -1.20 2.17 -1.27; C(l) -1.84 0.45 -0.51; C(l) 1.76 0.26 -0.82; C(l) -0.55 -1.83 -2.14"}, "notes": ["Al(CH3)* is bound differently on the clean face (Al to 4 Al and 1 Ta), so the two faces' values are of unlike states."], "notes_on_the_results": {"doubts": ["Al(CH3)*, with the layer, moves an atom of the slab by about 1.76 Å, so it doesn't simply lie on the face as that was cut."]}, "run_times": ["a search for a fragment's layers with the learned potential PET-MAD (102 atoms): 2,537 s on 16 vCPUs (AMD EPYC).", "anneals by molecular dynamics, and relaxations with a learned potential, and not DFT (97 atoms): 112 s on one shared H100.", "relaxations with a learned potential, and not DFT, 2 runs (97 to 102 atoms): 1 to 2 s each on one shared H100.", "rev-vdW-DF2 relaxation of a slab in our DFT code, 10 runs (97 to 102 atoms): 85 to 829 s each on 16 vCPUs (AMD EPYC, Intel Xeon).", "rev-vdW-DF2 single point on a slab in our DFT code, with a search for lower electronic states, 7 runs (97 to 102 atoms): 45 to 567 s each on 16 vCPUs (AMD EPYC, Intel Xeon).", "a search for a fragment's poses with the learned potential PET-MAD (89 atoms): 220 s on 16 vCPUs (Intel Xeon).", "a search for a fragment's poses among spectators with the learned potential PET-MAD (102 atoms): 1,202 s on 16 vCPUs (Intel Xeon).", "r²SCAN+rVV10 single point on a slab in our DFT code, with a search for lower electronic states, 3 runs (97 to 102 atoms): 279 to 453 s each on 16 vCPUs (Intel Xeon).", "optB88-vdW single point on a slab in our DFT code, with a search for lower electronic states, 3 runs (97 to 102 atoms): 39 to 102 s each on 16 vCPUs (AMD EPYC, Intel Xeon).", "RPBE single point on a slab in our DFT code, with a search for lower electronic states, 3 runs (97 to 102 atoms): 43 to 120 s each on 16 vCPUs (AMD EPYC, Intel Xeon).", "rev-vdW-DF2 force constants of an adsorbate by finite differences in our DFT code (102 atoms): 1,022 s on 16 vCPUs (Intel Xeon)."]}